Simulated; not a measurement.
{"formula": "KMnZrSe3", "space_group": "Cmcm", "property": "plasma frequency and Fermi velocity", "method": {"name": "r²SCAN+rVV10", "program": "The DFT code and BoltzTraP2 26.3.1", "known_error": "In our tests on 28 metals, its plasma frequencies missed the measured ones by 13% in the median and were mostly too high, most of all in the magnets Fe and FeSn, at 1.7 and 2.6 times the measured."}, "notes": ["BoltzTraP2 interpolated the bands from 898 irreducible k-points. The sums over the Fermi surface are at 300 K, without spin–orbit coupling. The plasma frequency is Drude's, unscreened. All electrons are taken to have one mean free path λ, which isn't calculated. Correlations that make electrons heavier are left out.", "These are the figures of the magnetic order that is given, and can change much with that order.", "The remaining notes are on the crystal's structure and ground state.", "Without a U, r²SCAN+rVV10 can turn an insulating sulfide or selenide with moments into a metal, as r²SCAN did GaV₄S₈ in our tests, though most such metals had no gap in HSE06 either.", "r²SCAN+rVV10 can give a metal moments that are too large, or that the real one lacks, and can choose the wrong order."], "caution": "The crystal's structure or ground state is in some doubt; see the notes after the results.", "values": {"plasma_frequency_eV": 1.97, "rms_fermi_velocity_1e5_m_per_s": 3.71, "resistivity_times_mean_free_path_1e-16_ohm_m2": 49.8, "lowest_plasma_frequency_eV": 0.24, "highest_plasma_frequency_eV": 2.7, "resistivity_times_mean_free_path_along_best_axis_1e-16_ohm_m2": 27.7, "resistivity_times_mean_free_path_along_worst_axis_1e-16_ohm_m2": null, "spin_polarisation_of_current_percent": -100}, "structure": {"cell": {"a": 3.943, "b": 14.589, "c": 10.309}, "sites": [["K", "4c", 0, 0.2553, 0.25], ["Mn", "4c", 0, 0.5382, 0.25], ["Zr", "4a", 0, 0, 0], ["Se", "4c", 0, 0.9333, 0.25], ["Se", "8f", 0, 0.3723, 0.549]], "relaxed_in": "r²SCAN+rVV10", "starting_structure": "a calculated one from the Alexandria database"}, "ground_state": {"method": "r²SCAN+rVV10", "program": "dft", "energy_above_hull_meV_per_atom": 18, "magnetic_order": "ferrimagnetic", "kind_of_order_is_decided_in_this_method": false}, "notes_on_the_results": {"notes": ["The plasma frequency is 2.70 eV along c, 2.08 along a and 0.24 along b, with a root mean square of 1.97.", "The resistivity times λ is 27.7 × 10⁻¹⁶ Ω m² along c, 42.1 along a and 2700 along b, with a harmonic mean of 49.8. A product of over 999 isn't given as a value, since it is only rough, and the k-mesh's noise can make it far too low.", "The mean plasma frequency is 0.00 eV for the majority spin and 1.97 eV for the minority spin, which add in squares. In these sums the two spins have 0.00 and 0.27 states per eV and atom. With one relaxation time, the current's spin polarisation is 100%, in favour of the minority spin.", "The remaining notes are on the crystal's structure and ground state.", "The magnetic order is undecided, since the lowest states are too close to rank with confidence."]}, "run_times": {"this_property": ["r²SCAN+rVV10 single point with band energies, 8 runs (12 atoms, 320 k-points, spin-polarised): from 38 s (bands at 339 k-points) to 2.5 min (bands at 320 k-points) on 16 vCPUs, summing to 10 min.", "BoltzTraP2, band interpolation and Boltzmann transport, 4 runs (12 atoms, 6 bands): from 2 s (66 irreducible k-points) to 5 s (898 irreducible k-points) on 4 vCPUs (Intel Xeon), summing to 12 s.", "Together these used 2.8 vCPU-hours."]}}